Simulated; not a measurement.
{"fragment": "Al(Me-amd)(C2H5)2", "formula": "AlC8H19N2", "abbreviations": {"Me-amd": "N,N'-dimethylacetamidinate, C4H9N2"}, "face": "η₂-CuAl(001)", "about": "Part of a network of reactions for the thermal atomic layer deposition of CuAl on itself. The slab was cut from the crystal at rev-vdW-DF2's lattice (a = 12.064, b = 4.085, c = 6.914 Å), and is 11.3 Å thick, with its lowest 70% of atoms held and Al and Cu outermost. That cell is monoclinic, with β = 124.9°. In rev-vdW-DF2 it had the lowest surface energy of 43 endings of 6 low-index faces that aren't polar, each in its smallest cell, at chemical potentials midway between those of the film's equilibria with its two neighbouring solids. In rev-vdW-DF2's tests of this slab with Cl, CO and an adatom, a finer k-mesh than the energies' moved an energy of adsorption by up to 0.02 eV (1.6%), a wider cell (where the site was the same) by 0.01 eV (1.1%), and more held layers by 0.05 eV (3.6%), where the percentages are of those energies' mean size. The film is taken to be this form of the crystal, though it may grow in another, or be amorphous.", "method": "Plane-wave PAW DFT. rev-vdW-DF2 made the structures and vibrations, from starts that learned potentials proposed, and r²SCAN+rVV10, optB88-vdW and RPBE are single points on those structures. optB88-vdW is close kin to rev-vdW-DF2, so their agreement shows little, and RPBE has no dispersion, so it binds large fragments too weakly. A star marks what is adsorbed. Each fragment is alone in its cell on a clean face, where a film that grows is crowded and rough. Energies are electronic, with no zero-point energy unless they say so. The slab is Al72Cu66, with its lowest 96 atoms held, in a cell of 1.48 nm² by 32.5 Å, with a dipole correction. Its k-mesh is 2×2 shifted for structures and 3×3 shifted for energies, which are extrapolated from a Gaussian smearing of 0.2 eV. Each energy had a search for lower electronic states. rev-vdW-DF2's also tested for a magnet, and the other methods have spin only where it found one. Free molecules and solids were relaxed in rev-vdW-DF2 too, in cells and meshes of their own, and each method has one cutoff for them and the slab. Atoms count as bonded within 1.22 times the sum of their covalent radii plus 0.1 Å, and hollows of different stacking aren't told apart. Wavenumbers are with the slab held still, so by the reduced mass the stretch of a bond to one of its atoms is too low, by up to about half where that atom is much the lighter.", "search": "The learned potential PET-MAD relaxed 112 starts, which were made by docking it at random sites. It then tried 96 changes to the lowest. Another learned potential relaxed 144 more starts. DFT relaxed 4 of the proposed structures.", "known_errors": ["Against 9 binding energies of H, O and small molecules on Ru, Rh and Ir, derived from measurements, the mean absolute error was 0.33 eV (29% of the mean size) in rev-vdW-DF2, 0.49 (43%) in r²SCAN+rVV10, 0.33 (29%) in optB88-vdW and 0.29 (25%) in RPBE. In rev-vdW-DF2, all of them were too strong. RPBE's error is mostly that of NH₃ and two alkanes, which it binds too weakly or not at all. In rev-vdW-DF2, 7 differences between them of over 0.2 eV (0.61 on average) were 25% off, and 100% had the right sign. So rev-vdW-DF2 missed our pass mark (0.2 eV and 25%, with differences under 50% off and 85% right in sign). Trends between faces are barely tested. No measured case had a halogen, a precursor or a large ligand, or was on Mo or a compound.", "In all 26 whole reactions that were checked against tabulated enthalpies (of metal halides, carbonyls and RuO₄), all four methods put the way from the gaseous precursor to the film too far uphill, by a mean 1.6 to 1.9 eV a molecule (47% to 57% of the mean size). Their spread doesn't show this error, and how it's shared among the steps is unknown.", "A random 75 early fragments were searched again, about three times as hard and from another seed. In rev-vdW-DF2 that found a state over 0.1 eV lower (3% of a mean formation energy) in 6 of them, by at most 0.8 eV. The larger ones among them had had about 50 to 65 starts on PET-MAD, where later ones have 112."], "first_starts_that_became_something_else_on_PET-MAD": {"Al(Me-amd)(C2H5)* + C2H5*": 13}, "adsorption_energy_eV": {"reaction": "Al(Me-amd)(C2H5)2(g) → Al(Me-amd)(C2H5)2*", "rev-vdW-DF2": -1.89, "r²SCAN+rVV10": -1.97, "optB88-vdW": -2.11, "RPBE": 0.06, "range": "2.17 eV, 144% of their mean size (0.22 eV without RPBE)", "signs": "differ, but only by RPBE's"}, "formation_energy_eV": {"reaction": "Al(solid) + 8 CH4(g) + 2 NH3(g) → Al(Me-amd)(C2H5)2* + 9.5 H2(g)", "rev-vdW-DF2": 4.25, "r²SCAN+rVV10": 5.04, "optB88-vdW": 3.7, "RPBE": 7.62, "range": "3.92 eV, 76% of their mean size (1.34 eV without RPBE)", "signs": "agree"}, "desorption": {"about": "Whole, by detailed balance with an ideal gas, assuming that every collision sticks with no barrier, on 15 sites a nm². It may react sooner. The adsorbate's atoms vibrate harmonically on a rigid slab, with imaginary modes and those under 50 cm⁻¹ raised to that, which understates the entropy of what is loosely bound.", "°C": [200, 300, 400], "rev-vdW-DF2_zero_point_change_on_adsorbing_eV": 0.03, "free_energy_of_adsorption_at_10_Pa_eV": {"rev-vdW-DF2": [-0.13, 0.24, 0.6], "r²SCAN+rVV10": [-0.21, 0.16, 0.52], "optB88-vdW": [-0.35, 0.02, 0.38]}, "log10_rate_constant_per_s": {"rev-vdW-DF2": [2.4, 5.8, 8.2], "r²SCAN+rVV10": [1.6, 5.1, 7.6], "optB88-vdW": [0.1, 3.9, 6.6], "range": [2.3, 1.9, 1.6]}, "unbound_at_this_structure_or_too_weakly_bound_for_a_rate_in": ["RPBE"]}, "in_rev-vdW-DF2": {"bonded": "N to 1 Al (×2); C to 1 Al", "bonds_to_the_slab_Å": {"N20–Al(s)": [2.0], "C21–Al(s)": [2.07], "N26–Al(s)": [2.0]}, "own_bonds_Å": {"Al1–C2": 2.0, "C2–C5": 1.54, "Al1–C9": 2.0, "C9–C12": 1.54, "Al1–N20": 2.0, "C16–N20": 1.48, "Al1–C21": 2.5, "N20–C21": 1.55, "C21–C22": 1.53, "Al1–N26": 1.99, "C21–N26": 1.56, "N26–C27": 1.48}, "bader_charge_e": -1.64, "bader_charges_e": {"Al1": 2.31, "C2": -0.66, "C5": 0.02, "C9": -0.62, "C12": 0.04, "C16": 0.29, "N20": -1.45, "C21": -0.1, "C22": 0.0, "N26": -1.45, "C27": 0.29}, "work_function_eV": {"clean": 4.1, "with_it": 3.94}, "largest_move_of_a_slab_atom_Å": 0.41, "wavenumbers_cm-1": "50 52 66 72 109 112 126 141 149 162 184 196 203 222 232 244 251 273 279 296 324 330 361 371 415 482 496 521 539 565 594 621 641 690 747 877 907 924 943 977 980 982 1005 1029 1052 1065 1102 1105 1131 1156 1166 1185 1196 1228 1349 1350 1362 1376 1390 1396 1399 1421 1422 1422 1437 1443 1444 1451 1458 1459 1463 2838 2871 2879 2880 2884 2909 2920 2933 2934 2949 2960 2963 2964 2986 2992 2994 2996 3000 3007", "poses_and_their_eV_above_it_on_the_structures_mesh": [["N to 1 Al (×2); C to 1 Al", 0.0], ["Al to 2 Al and 1 Cu; C to 1 Al; N to 1 Al (×2)", 0.02]], "structure_Å": "Al1 0.00 0.00 3.05; C2 1.90 0.60 2.89; H3 2.42 0.27 1.98; H4 2.39 0.04 3.72; C5 2.18 2.10 3.10; H6 1.75 2.49 4.03; H7 1.73 2.72 2.29; H8 3.26 2.34 3.11; C9 -0.38 -0.19 5.01; H10 -1.45 -0.33 5.25; H11 0.10 -1.14 5.31; C12 0.17 0.94 5.90; H13 -0.27 1.92 5.65; H14 -0.02 0.76 6.97; H15 1.26 1.05 5.78; C16 -0.92 -2.80 2.81; H17 0.06 -3.30 2.82; H18 -1.23 -2.63 3.85; H19 -1.64 -3.49 2.33; N20 -0.79 -1.53 2.04; C21 -2.10 -0.71 1.90; C22 -3.13 -1.06 2.98; H23 -3.47 -2.09 2.83; H24 -4.02 -0.43 2.85; H25 -2.78 -0.95 4.01; N26 -1.55 0.74 2.05; C27 -2.41 1.67 2.83; H28 -3.41 1.77 2.37; H29 -1.94 2.66 2.83; H30 -2.54 1.34 3.87; Al(s) 0.08 -1.94 0.29; Al(s) -3.10 -1.05 0.12; Al(s) -1.11 1.59 0.29"}, "run_times": ["a search for a fragment's poses with the learned potential PET-MAD (168 atoms): 1,841 s on 16 vCPUs (AMD EPYC).", "relaxations with a learned potential, and not DFT (168 atoms): 51 s on one shared H100.", "rev-vdW-DF2 relaxation of a slab, 5 runs (138 to 168 atoms): 83 to 1,692 s each on 16 vCPUs (AMD EPYC, Intel Xeon).", "rev-vdW-DF2 single point on a slab, with a search for lower electronic states, 3 runs (138 to 168 atoms): 90 to 784 s each on 16 vCPUs (AMD EPYC).", "r²SCAN+rVV10 single point on a slab, with a search for lower electronic states, 2 runs (138 to 168 atoms): 339 to 494 s each on 16 vCPUs (AMD EPYC).", "optB88-vdW single point on a slab, with a search for lower electronic states, 2 runs (138 to 168 atoms): 152 to 442 s each on 16 vCPUs (AMD EPYC, Intel Xeon).", "RPBE single point on a slab, with a search for lower electronic states, 2 runs (138 to 168 atoms): 117 to 269 s each on 16 vCPUs (AMD EPYC, Intel Xeon).", "a run of the DFT code that needed more memory (168 atoms): 948 s on 16 vCPUs (AMD EPYC).", "rev-vdW-DF2 single point on a slab, with a search for lower electronic states (168 atoms): 401 s on 32 vCPUs (AMD EPYC).", "rev-vdW-DF2 force constants of an adsorbate by finite differences in the DFT code, 5 runs (168 atoms): 1,599 to 2,465 s each on 16 vCPUs (AMD EPYC)."]}